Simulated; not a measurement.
{"formula": "Ta2PtAl", "space_group": "P4mm", "property": "relaxed structure and formation energy", "method": {"name": "r²SCAN", "program": "dft", "known_error": "On alloys and other crystals with few anions or none in our tests, it missed measured formation enthalpies by 0.05 eV per atom and volumes by 1.5% on average. Its competing phases and elements may have used any of our builds. Put on one zero, their energies agreed within 0.13 meV per atom in nine of ten, but about one magnetic run in fifty ended in another state."}, "notes": ["A learned potential took the relaxation's first steps, and DFT finished it. No distortion of lower symmetry was looked for, except any that an order of spins or orbitals brings, so the crystal may be unstable against one.", "The values with spin–orbit coupling rest on a further run, with no atom moved. All the others leave it out.", "The hull is built from a list of measured and predicted phases of these elements, in the same method. Most of those were relaxed by a learned potential and then loosely by DFT, which in a few left the potential's cell as it was.", "In our tests the cohesive energies of 22 transition metals missed by 0.4 eV per atom on average, and a compound carries its elements' errors in proportion.", "The states at the Fermi level are averaged over about 0.1 eV.", "A label such as Ta1 counts that element's sites, in the structure's order.", "The formation energy is relative to bcc Ta, fcc Pt and fcc Al.", "Our list of phases has no other structure of this formula, so none was compared."], "structure": {"cell": {"a": 2.843, "c": 8.043}, "sites": [["Ta", "1a", 0, 0, 0], ["Ta", "1b", 0.5, 0.5, 0.2885], ["Pt", "1a", 0, 0, 0.5427], ["Al", "1b", 0.5, 0.5, 0.7522]], "relaxed_in": "r²SCAN", "before_relaxation": {"source": "a calculated one from the Alexandria database", "space_group": "P4mm", "cell": {"a": 2.866, "c": 8.053}, "sites": [["Ta", "1a", 0, 0, 0], ["Ta", "1b", 0.5, 0.5, 0.2889], ["Pt", "1a", 0, 0, 0.5425], ["Al", "1b", 0.5, 0.5, 0.7534]]}}, "values": {"formation_energy_eV_per_atom": -0.526, "energy_above_hull_meV_per_atom": 112, "cohesive_energy_eV_per_atom": 6.82, "band_gap_eV": 0.0, "states_at_fermi_level_per_eV_per_atom": 0.42, "unenhanced_sommerfeld_coefficient_mJ_per_K2_per_mol_of_atoms": 1.0, "density_g_per_cm3": 14.91, "volume_Å3_per_atom": 16.26, "magnetic_order": "none", "formation_energy_with_spin_orbit_eV_per_atom": -0.518, "band_gap_with_spin_orbit_eV": 0.0, "states_at_fermi_level_with_spin_orbit_per_eV_per_atom": 0.42, "dimensions_of_bonding": 3, "is_polar": true, "nearest_neighbours_Å": {"Pt–Al": 2.62, "Ta–Al": 2.83, "Ta–Ta": 2.84}, "neighbours": {"Ta1": "4 Al at 2.83 Å and 8 Ta (4 at 2.84 and 4 at 3.07 Å) [cuboctahedron]", "Ta2": "8 Ta (4 at 2.84 and 4 at 3.07 Å) and 4 Pt at 2.87 Å [cuboctahedron]", "Pt": "4 Al at 2.62 Å, 4 Pt at 2.84 Å and 4 Ta at 2.87 Å [cuboctahedron]", "Al": "4 Pt at 2.62 Å, 4 Ta at 2.83 Å and 4 Al at 2.84 Å [cuboctahedron]"}, "lowest_mixture_of_other_formulas": [{"formula": "Ta13Pt3", "space_group": "Pmmm", "share_of_atoms": 0.561, "formation_energy_eV_per_atom": -0.381, "structure_is_from": "our own calculations"}, {"formula": "Pt2Al3", "space_group": "P-3m1", "share_of_atoms": 0.307, "formation_energy_eV_per_atom": -1.083, "structure_is_from": "the Materials Project"}, {"formula": "Ta2PtAl3", "space_group": "P6_3/mmc", "share_of_atoms": 0.132, "formation_energy_eV_per_atom": -0.699, "structure_is_from": "OQMD"}], "energy_above_that_mixture_meV_per_atom": 112}, "notes_on_the_results": {"notes": ["No lower state came from starting with parallel or opposed spins."]}, "run_times": {"relaxation_and_ground_state": ["The learned potential PET-MAD, first guess at the structure, which DFT may not use (4 atoms): 12 s on 4 vCPUs (Intel Xeon).", "r²SCAN single point, 11 runs: from 4 s (4 atoms, 432 k-points, light settings) to 34 s (8 atoms, 243 k-points, spin-polarised, light settings) on 4 vCPUs, summing to 3.1 min.", "r²SCAN relaxation (4 atoms, 588 k-points, 6 steps): 25 s on 4 vCPUs (Intel Xeon).", "r²SCAN relaxation (4 atoms, 3,240 k-points, 5 steps): 23 s on 16 vCPUs (Intel Xeon).", "r²SCAN single point with band energies (4 atoms, 726 k-points, bands at 288 k-points): 34 s on 4 vCPUs (Intel Xeon).", "r²SCAN single point with density of states (4 atoms, 2,000 k-points): 49 s on 4 vCPUs (Intel Xeon).", "r²SCAN+SOC single point with density of states (4 atoms, 2,000 k-points): 20 s on 16 vCPUs (Intel Xeon).", "Together these used 32 vCPU-minutes."]}}